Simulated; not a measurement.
{"formula": "BaAuSn2", "space_group": "Cmcm", "property": "orbital make-up of the electronic states", "method": {"name": "r²SCAN, with Löwdin's projections of the states", "program": "our DFT code", "known_error": "In our tests on 61 crystals, our DFT code and VASP agreed within 0.05 eV on a centre and 1 point on a share nine times in ten, but another choice of orbitals often changes a share by 10 to 60% of itself, and typically moves a centre by 0.1 eV, or by 0.3 for an early metal's d and 0.7 for a metal's p."}, "notes": ["Our DFT code projects the states on free atoms' orbitals, made orthogonal by Löwdin's method, and our own script averages over energy, so counts and shares are approximate.", "A shell's centre is the mean energy of the middle 80% of its filled states, over all its element's atoms, and its marks are the means around their 10% and 90% points. Its count includes its share of the bonds, so a formally empty shell has one too.", "Energies are from the Fermi level, and states are counted down to −12 eV, or −17 for Ba 5p, Sn 5s and Sn 5p. A shell may have gaps between its marks, so its centre is a mean and needn't be a level. Weight in a distant band can pull a mark far out, and the centre too.", "Densities of states are of both spins, and are converged to about 5%, except beside narrow peaks and in dips. Those at the Fermi level are averaged over about 0.1 eV, so beside a steep edge they take in its tail.", "The rest of the states lies in shells that aren't named, such as most elements' outer s, or in no orbital, as between the atoms. Most metals' empty p shells aren't projected on, so their neighbours' counts and shares take in part of that weight.", "The empty d shell of Ba is projected on for the shares, and not for the counts.", "The d shell of Ba is wide enough to take in part of the neighbours' states, so its weight at the Fermi level can be too high.", "These states are calculated without spin–orbit coupling, which would split Au 5d, Ba 5p and Sn 5p."], "values": {"filled_shells": {"Ba 5p": {"electrons_per_atom": 6.0, "centre_eV": -14.41, "lower_mark_eV": -14.6, "upper_mark_eV": -14.1}, "Au 5d": {"electrons_per_atom": 9.6, "centre_eV": -5.33, "lower_mark_eV": -6.4, "upper_mark_eV": -4.1}, "Sn 5s": {"electrons_per_atom": 1.7, "centre_eV": -7.36, "lower_mark_eV": -9.8, "upper_mark_eV": -2.9}, "Sn 5p": {"electrons_per_atom": 3.1, "centre_eV": -2.93, "lower_mark_eV": -7.2, "upper_mark_eV": -0.7}}, "states_at_the_fermi_level_per_eV_per_atom": 0.3, "mean_states_per_eV_per_atom_in_ranges_from_the_fermi_level": {"−1.5 to 0 eV": 0.35, "−0.3 to 0 eV": 0.32, "0 to 0.3 eV": 0.28, "0 to 1.5 eV": 0.59}, "shares_at_the_fermi_level_percent": {"Sn 5p": 52, "Ba 5d": 29, "Au 5d": 5, "Sn 5s": 4, "the rest": 10}, "states_at_the_fermi_level_per_eV_per_atom_of_its_element": {"Ba 5d": 0.35, "Au 5d": 0.057, "Sn 5s": 0.023, "Sn 5p": 0.32}}, "structure": {"cell": {"a": 4.514, "b": 13.249, "c": 7.777}, "sites": [["Ba", "4c", 0, 0.0621, 0.25], ["Au", "4c", 0, 0.7881, 0.25], ["Sn", "8f", 0, 0.3427, 0.0511]], "relaxed_in": "r²SCAN", "starting_structure": "a calculated one from the Alexandria database"}, "ground_state": {"method": "r²SCAN", "program": "our DFT code", "energy_above_hull_meV_per_atom": 85, "magnetic_order": "none"}, "notes_on_the_results": {"notes": ["Within 1.5 eV of the Fermi level the density of states, per eV and atom and averaged over about 0.1 eV, is highest (0.95) at +1.25 eV. Within 1.5 eV of the Fermi level it is lowest (0.27) at +0.40 eV.", "The remaining notes are on the crystal's structure and ground state.", "The crystal lies 85 meV per atom above another structure of this formula, one built by analogy with a form of BaCuSn₂, in space group Cmcm too but with its atoms arranged differently."]}, "run_times": {"this_property": ["Our DFT code, r²SCAN single point with density of states, 2 runs (8 atoms, 320 k-points, 2,025-point k-mesh for the density of states): 37 to 76 s each on 16 vCPUs (Intel Xeon).", "Of these, the runs added for the analysis of the shells (methods run: r²SCAN) used 20 vCPU-minutes.", "Of these, the runs added for the analysis of the Fermi level (methods run: r²SCAN) used 9.9 vCPU-minutes.", "A calculation may also rest on runs that weren't added for it."]}}